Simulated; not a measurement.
{"material": "amorphous SiO₂/largely crystalline HfO₂ with an oxide layer of Al, at 3.6×10¹⁴ cations/cm²", "family": "thinner and thicker dipole layers between amorphous silica and largely crystalline hafnia", "design": {"dopant": "Al", "codopant": null, "share": 50, "cations": 4}, "added_cations_1e14_per_cm2": {"Al": 3.63}, "method": "Learned potentials made this structure. NEP89 quenched the two films, and PET-MAD relaxed them, and then, with every mass set to 25 u, melted the middle of the stack at 5000 K, held it at 3200 K for 4.5 ps, cooled it to 1400 K in 9 ps and then to 100 K, and relaxed it. r²SCAN at 500 eV (PAW, Γ point, dipole correction) then relaxed it for up to 12 steps, towards 0.12 eV/Å. Atoms tagged 0 stayed where the potentials put them, and those tagged 2 moved as one body. The undoped stacks' and crystalline oxides' values were calculated beforehand in the DFT code, with the same PAW files. A threshold shift is the vacuum step of a blank, which is the same stack with a layer of HfO₂, less this stack's. The blank's layer has as many cations as this one. What HSE06 adds to the blank is taken from a blank with eight. No cell was tested for whether bonds still join the silica to the hafnia.", "check_against_measurements": "At this dose the method failed its check. With La, Al and Y, mean shifts from the blank were 0.165 V off, where predicting no shift gives 0.166, though the three came out in the measured order. From the stack with no layer, which wasn't the check's zero, they were 0.05 V off. The measured values were interpolated or scaled from other doses, and the other elements and quantities are unchecked at this one. Measured with Al alone, in other stacks: +40 mV for each 10¹⁴/cm² (Suarez-Segovia et al., IEEE Electron Device Letters), and +0.12 V for 0.56 nm of its oxide (Zheng et al., IEEE Transactions on Electron Devices, 2022).", "limits": "There is no silicon channel, gate metal or fixed charge, and the layer was put at the interface by hand. The potentials have no explicit long-range electrostatics. PET-MAD's energies favour large dipoles more than r²SCAN's do, so it probably exaggerates differences between layers. The slab's free faces can set its gap. The melt's height is fixed by an assumed volume for each oxide, which the added thickness mostly repeats.", "note": "This is one small glass. Its step scatters from glass to glass by 0.6 to 1.2 V, depending on the layer, so only the mean of many is a prediction. A state's shares are as the DFT code divides it among the atoms, and another division would give other shares.", "zero_of_the_shifts": "The blank only adds HfO₂ to HfO₂, which should shift nothing, yet its vacuum step lies 0.21 ± 0.05 V from that of the stack with no layer, for an unknown cause. So the zero of these shifts is unsure by about that much, and those from the blank were mostly more negative than the measured ones.", "threshold_shift_of_all_cells_V": {"mean": 0.254, "standard_error": 0.081, "cells": 128, "mean_from_the_stack_with_no_layer": 0.468}, "r2SCAN": {"vacuum_step_hafnia_less_silica_eV": -1.3, "slab_gap_eV": 4.379, "highest_filled_state_shares": {"O": 0.95, "Si": 0.0, "Hf": 0.05, "Al": 0.0}, "lowest_empty_state_shares": {"O": 0.42, "Si": 0.01, "Hf": 0.56, "Al": 0.01}, "threshold_shift_V": -0.432, "largest_force_left_eV_per_angstrom": 0.078, "dopants": {"Al": {"effective_coordination_number": 3.81, "oxygen_bond_angstrom": 1.776, "share_of_its_oxygens_on_Si": 0.57, "share_of_its_oxygens_on_Hf": 0.5}}, "Si_O_Si_bridges": 41, "oxygens_on_one_Si": 14, "O_O_bonds": 0}, "structure_from_the_learned_potentials": {"cell_angstrom": [10.5, 10.5, 27.0], "elements": "O O O O Si O O Si Si Si O O Si O O O O Si Si O O O O O Si Si O Si O O O O O Si Si Si O Si Si Si Si O O O O O O Si O O O O O O O O O O Si Si Si O O Si O O Si O O O Si O O O O O Hf O O Hf O O O O Hf O O O O O O O Hf O Hf O Hf O O Hf O O Hf Hf Hf Hf O Hf Hf O O Hf O O Hf O O O O O O Hf Hf O Hf O O O O O Hf Hf Hf O O Hf O Hf O O Hf O O O Al O O Al Al Al O O O O", "tags": "1011010000011000100100010110010101111111100011011001010111101110100100012111122221221221111122111222111211122112121221212111211212122222122112221111111111", "positions_angstrom": [[2.34, 6.211, 10.371], [8.428, 9.501, 7.186], [1.187, 2.759, 9.405], [9.543, 7.485, 11.704], [6.46, 1.243, 5.709], [7.003, 7.165, 11.374], [7.334, 5.438, 5.426], [0.918, 10.482, 6.223], [5.293, 10.36, 7.954], [8.407, 6.592, 5.884], [3.147, 2.494, 5.792], [9.395, 5.565, 13.529], [8.185, 8.208, 11.045], [2.041, 4.934, 5.762], [6.105, 4.55, 7.676], [6.341, 0.931, 7.302], [4.927, 10.382, 9.556], [0.314, 2.493, 8.036], [7.405, 8.448, 7.881], [2.219, 9.92, 9.563], [0.814, 1.424, 6.946], [8.409, 8.034, 5.054], [5.873, 8.886, 7.492], [4.734, 5.546, 9.488], [0.693, 5.272, 6.63], [3.638, 9.591, 10.255], [0.011, 3.616, 15.032], [3.574, 0.929, 5.837], [9.287, 2.164, 8.429], [5.313, 2.944, 9.705], [3.861, 0.274, 7.313], [3.349, 9.937, 11.798], [2.281, 0.068, 5.325], [0.758, 9.45, 9.057], [3.932, 6.504, 10.465], [10.015, 7.073, 13.188], [6.722, 5.997, 13.636], [0.984, 6.363, 9.469], [9.171, 1.391, 9.874], [7.964, 5.221, 14.3], [4.278, 9.698, 13.124], [7.872, 6.982, 7.377], [10.147, 10.115, 5.275], [5.003, 0.852, 5.039], [8.257, 9.652, 11.734], [0.459, 7.924, 9.573], [0.218, 3.897, 7.295], [6.479, 2.64, 14.078], [1.222, 3.752, 12.071], [9.927, 5.966, 5.859], [1.153, 6.205, 7.858], [4.091, 8.052, 10.059], [7.592, 0.254, 5.049], [5.824, 7.758, 18.167], [3.555, 4.084, 7.803], [9.708, 2.539, 10.943], [4.653, 6.203, 11.904], [6.772, 4.495, 11.479], [0.462, 3.582, 10.654], [6.264, 4.364, 6.044], [6.265, 5.914, 12.058], [10.116, 0.035, 9.647], [0.095, 5.101, 10.075], [4.898, 4.13, 8.716], [5.277, 6.131, 16.265], [6.743, 2.852, 5.594], [3.355, 4.049, 6.177], [1.134, 6.665, 13.416], [0.94, 9.397, 7.427], [4.732, 4.597, 5.489], [8.635, 9.6, 5.576], [7.857, 8.488, 9.454], [4.51, 9.553, 20.145], [8.285, 7.617, 17.994], [0.646, 4.026, 18.082], [6.558, 1.93, 12.542], [4.418, 7.944, 16.695], [7.279, 0.807, 21.905], [1.981, 9.551, 19.939], [0.739, 2.554, 21.528], [7.279, 7.809, 21.917], [8.687, 9.8, 16.44], [7.278, 4.302, 21.911], [4.836, 4.307, 21.954], [2.205, 2.68, 17.731], [4.835, 7.801, 21.956], [4.514, 2.556, 20.14], [8.134, 5.696, 15.894], [9.595, 8.044, 14.374], [5.852, 9.318, 16.154], [8.793, 2.377, 16.678], [3.828, 8.295, 13.857], [5.984, 2.554, 21.534], [9.757, 9.553, 20.148], [1.255, 4.545, 13.876], [2.216, 4.326, 16.112], [4.263, 4.35, 15.76], [4.837, 0.806, 21.956], [7.23, 6.062, 19.956], [5.982, 9.553, 21.537], [0.113, 6.136, 16.706], [3.037, 7.769, 18.288], [4.756, 0.66, 15.989], [0.734, 6.054, 21.53], [7.106, 2.475, 17.834], [9.531, 7.874, 16.371], [5.96, 0.813, 17.799], [3.396, 7.804, 20.425], [5.978, 6.055, 21.537], [8.269, 4.411, 18.287], [7.78, 3.624, 14.214], [8.643, 7.805, 20.439], [8.435, 0.699, 18.428], [7.228, 9.555, 19.952], [6.812, 5.94, 17.723], [4.513, 6.056, 20.137], [10.091, 4.308, 21.958], [3.273, 4.412, 18.306], [2.032, 7.807, 21.903], [5.946, 4.002, 17.27], [9.759, 6.057, 20.144], [1.916, 5.887, 17.633], [7.071, 9.526, 17.787], [0.505, 8.674, 17.275], [3.399, 4.305, 20.422], [3.315, 9.691, 16.432], [3.175, 5.222, 14.033], [1.986, 2.556, 19.939], [0.76, 0.99, 17.286], [2.032, 4.301, 21.896], [1.972, 9.796, 17.86], [3.401, 0.804, 20.422], [8.647, 4.306, 20.437], [10.092, 0.805, 21.957], [9.761, 2.558, 20.144], [0.737, 9.551, 21.529], [2.719, 6.923, 15.966], [8.649, 0.805, 20.434], [2.032, 0.802, 21.893], [5.173, 3.556, 14.202], [9.732, 4.239, 16.739], [1.983, 6.06, 19.944], [10.09, 7.802, 21.961], [7.234, 2.56, 19.95], [6.963, 0.257, 11.875], [6.489, 1.573, 15.277], [4.114, 0.425, 14.143], [6.56, 2.874, 10.924], [9.521, 0.784, 17.027], [2.81, 6.946, 14.182], [3.116, 0.928, 18.391], [7.573, 1.335, 10.382], [5.768, 9.716, 12.52], [3.788, 2.404, 16.38]]}, "structure_after_r2SCAN": {"cell_angstrom": [10.5, 10.5, 27.0], "elements": "O O O O Si O O Si Si Si O O Si O O O O Si Si O O O O O Si Si O Si O O O O O Si Si Si O Si Si Si Si O O O O O O Si O O O O O O O O O O Si Si Si O O Si O O Si O O O Si O O O O O Hf O O Hf O O O O Hf O O O O O O O Hf O Hf O Hf O O Hf O O Hf Hf Hf Hf O Hf Hf O O Hf O O Hf O O O O O O Hf Hf O Hf O O O O O Hf Hf Hf O O Hf O Hf O O Hf O O O Al O O Al Al Al O O O O", "tags": "1011010000011000100100010110010101111111100011011001010111101110100100012111122221221221111122111222111211122112121221212111211212122222122112221111111111", "positions_angstrom": [[2.285, 6.168, 10.348], [8.428, 9.501, 7.186], [1.172, 2.763, 9.409], [9.428, 7.417, 11.56], [6.46, 1.243, 5.709], [6.886, 7.17, 11.198], [7.334, 5.438, 5.426], [0.918, 10.482, 6.223], [5.293, 10.36, 7.954], [8.407, 6.592, 5.884], [3.147, 2.494, 5.792], [9.274, 5.56, 13.437], [8.095, 8.214, 10.994], [2.041, 4.934, 5.762], [6.105, 4.55, 7.676], [6.341, 0.931, 7.302], [4.913, 10.37, 9.555], [0.314, 2.493, 8.036], [7.405, 8.448, 7.881], [2.176, 9.998, 9.56], [0.814, 1.424, 6.946], [8.409, 8.034, 5.054], [5.873, 8.886, 7.492], [4.728, 5.542, 9.481], [0.693, 5.272, 6.63], [3.596, 9.574, 10.191], [-0.228, 3.504, 14.863], [3.574, 0.929, 5.837], [9.287, 2.164, 8.429], [5.289, 2.922, 9.688], [3.861, 0.274, 7.313], [3.323, 9.78, 11.758], [2.281, 0.068, 5.325], [0.734, 9.468, 9.054], [3.857, 6.521, 10.374], [9.898, 7.073, 13.051], [6.606, 6.102, 13.496], [0.935, 6.362, 9.457], [9.142, 1.389, 9.864], [7.795, 5.275, 14.159], [4.249, 9.669, 13.096], [7.872, 6.982, 7.377], [10.147, 10.115, 5.275], [5.003, 0.852, 5.039], [8.208, 9.62, 11.754], [0.465, 7.938, 9.566], [0.218, 3.897, 7.295], [6.282, 2.676, 14.039], [1.15, 3.749, 12.05], [9.927, 5.966, 5.859], [1.153, 6.205, 7.858], [3.972, 8.038, 9.86], [7.592, 0.254, 5.049], [5.548, 7.763, 17.883], [3.555, 4.084, 7.803], [9.66, 2.548, 10.923], [4.545, 6.308, 11.839], [6.662, 4.503, 11.442], [0.415, 3.588, 10.633], [6.264, 4.364, 6.044], [6.146, 5.953, 11.933], [10.079, 0.029, 9.651], [0.031, 5.102, 10.045], [4.898, 4.13, 8.716], [5.039, 6.138, 15.992], [6.743, 2.852, 5.594], [3.355, 4.049, 6.177], [0.999, 6.701, 13.232], [0.94, 9.397, 7.427], [4.732, 4.597, 5.489], [8.635, 9.6, 5.576], [7.847, 8.568, 9.426], [4.202, 9.532, 19.86], [8.016, 7.615, 17.807], [0.364, 4.02, 17.836], [6.494, 1.909, 12.546], [4.161, 7.942, 16.382], [6.971, 0.786, 21.62], [1.673, 9.53, 19.654], [0.431, 2.532, 21.243], [6.971, 7.788, 21.632], [8.436, 9.746, 16.184], [6.971, 4.281, 21.626], [4.528, 4.286, 21.669], [1.888, 2.669, 17.452], [4.528, 7.78, 21.671], [4.207, 2.534, 19.855], [7.916, 5.795, 15.731], [9.427, 8.06, 14.194], [5.567, 9.375, 15.921], [8.555, 2.344, 16.442], [3.791, 8.271, 13.872], [5.676, 2.533, 21.249], [9.45, 9.532, 19.863], [1.028, 4.568, 13.837], [1.926, 4.333, 15.833], [4.003, 4.376, 15.528], [4.529, 0.785, 21.671], [6.922, 6.041, 19.671], [5.675, 9.532, 21.252], [-0.114, 6.078, 16.36], [2.78, 7.757, 18.013], [4.379, 0.665, 15.962], [0.426, 6.033, 21.245], [6.802, 2.438, 17.492], [9.251, 7.815, 16.175], [5.644, 0.774, 17.668], [3.088, 7.782, 20.14], [5.671, 6.033, 21.252], [7.97, 4.372, 18.015], [7.571, 3.685, 14.175], [8.335, 7.784, 20.154], [8.138, 0.671, 18.139], [6.921, 9.534, 19.667], [6.516, 5.931, 17.493], [4.205, 6.034, 19.852], [9.783, 4.286, 21.674], [2.971, 4.405, 18.014], [1.724, 7.786, 21.618], [5.651, 4.026, 17.049], [9.451, 6.036, 19.859], [1.639, 5.912, 17.378], [6.793, 9.508, 17.534], [0.228, 8.525, 17.154], [3.091, 4.284, 20.137], [2.979, 9.659, 16.148], [3.002, 5.22, 13.826], [1.678, 2.535, 19.654], [0.471, 0.924, 17.028], [1.724, 4.279, 21.611], [1.66, 9.749, 17.595], [3.093, 0.783, 20.138], [8.339, 4.285, 20.152], [9.784, 0.784, 21.672], [9.454, 2.536, 19.86], [0.43, 9.53, 21.244], [2.466, 6.893, 15.717], [8.341, 0.784, 20.149], [1.724, 0.78, 21.608], [4.976, 3.582, 13.996], [9.448, 4.209, 16.515], [1.675, 6.039, 19.658], [9.782, 7.781, 21.676], [6.926, 2.538, 19.665], [6.932, 0.244, 11.88], [6.211, 1.73, 15.352], [4.019, 0.452, 14.026], [6.512, 2.859, 10.923], [9.237, 0.746, 16.753], [2.675, 6.931, 13.944], [2.865, 0.902, 18.06], [7.547, 1.326, 10.394], [5.744, 9.698, 12.523], [3.468, 2.449, 16.116]]}, "run_times": ["melt and quench of 2 cells with the learned potential PET-MAD, 64 runs (154 atoms): 1,910 to 7,190 s each on 4 vCPUs (AMD EPYC, Intel Xeon).", "r²SCAN relaxation, 128 runs (154 atoms): 103 to 840 s each on 16 vCPUs (AMD EPYC, Intel Xeon).", "HSE06 single point, 4 runs (154 atoms): 361 to 595 s each on 16 vCPUs (AMD EPYC)."]}